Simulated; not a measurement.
{"formula": "VTe2", "space_group": "C2/m", "property": "surface energy and work function", "of": {"face": "(0 0 1)", "termination": "Te, with V at 1.66 Å beneath it as cut"}, "method": {"name": "r²SCAN+rVV10 on a slab", "program": "dft", "known_error": "In our r²SCAN tests on four faces of Fe and Ni, work functions were 0.25 to 1.0 eV too low, and Fe's mean surface energy matched measurement; other magnets' are untested."}, "notes": ["The slab was started in the crystal's magnetic order, and no other was tried at the face.", "The surface stress is rough: in our test on one face of a metal, it went from 0.8 to 1.9 N/m with the mesh and the thickness.", "Layers, chains or molecules can stay where the learned potential left them, with forces under the limit, so the outer atoms' moves are unsure.", "The moments are sizes, for each element's outermost atoms, however deep those lie. Each is within a sphere whose radius is about 0.4 of its atom's shortest bond, so a change in that bond at the face changes the value by that alone.", "The cut breaks no bond between nearest neighbours.", "The slab is bare and stoichiometric. A learned potential (PET-OMat) chose its cut and starting positions, from which r²SCAN+rVV10 relaxed it. A reconstruction may have been missed, and no other thickness was tried.", "The values leave out spin–orbit coupling.", "The remaining notes are on the crystal's structure and ground state.", "r²SCAN+rVV10 can give a metal moments that are too large, or that the real one lacks, and can choose the wrong order.", "r²SCAN's large moments on V made several metals' volumes over 5% too large in our tests."], "caution": "The crystal's structure or ground state is in some doubt; see the notes after the results.", "values": {"surface_energy_J_per_m2": 0.2, "cleavage_energy_meV_per_A2": 24.8, "work_function_eV": 5.18, "tensile_surface_stress_averaged_over_directions_N_per_m": 0.8, "outer_atoms_move_out_from_slab_middle_A": {"Te": 0.09}, "moment_within_spheres_of_topmost_atoms_μB": {"V": 1.55}, "their_moment_within_spheres_in_the_crystal_μB": {"V": 1.55}}, "measured": ["Measured on VTe2 (P-3m1): work function 4.7 eV (film, 1 layer, (001) face, 300 K, synchrotron photoemission)."], "structure": {"cell": {"a": 6.256, "b": 3.823, "c": 6.493, "beta": 90.73}, "sites": [["V", "2a", 0, 0, 0], ["Te", "4i", 0.3335, 0, 0.7443]], "relaxed_in": "r²SCAN+rVV10", "starting_structure": "a calculated one from the Materials Project", "slab": {"atoms": 6, "thickness_A": 13.0, "surface_cell": {"a": 3.67, "b": 3.67, "gamma": 62.9}}}, "ground_state": {"method": "r²SCAN+rVV10", "program": "dft", "energy_above_hull_meV_per_atom": 99, "magnetic_order": "ferromagnetic", "kind_of_order_is_decided_in_this_method": false}, "notes_on_the_results": {"notes": ["The remaining notes are on the crystal's structure and ground state.", "The crystal's relaxation began in space group P-3m1 with 3 atoms in the primitive cell, and didn't keep that symmetry.", "The crystal lies 99 meV per atom above another structure of this formula, one built by analogy with a form of MnTe₂, in space group Pa-3.", "The magnetic order is undecided, since the lowest states are too close to rank with confidence."]}, "run_times": {"this_property": ["The learned potential PET-OMat, first guess at the structure, which DFT may not use (3 atoms): 7 s on 4 vCPUs (Intel Xeon).", "The learned potential PET-OMat, screening and relaxations of candidate slabs (at most 96 atoms, 13 faces): 37 s on 16 vCPUs (Intel Xeon).", "r²SCAN+rVV10 relaxation in a fixed cell (6 atoms, 100 k-points, spin-polarised, cell with vacuum, 4 steps): 41 s on 16 vCPUs (AMD EPYC).", "r²SCAN+rVV10 single point, 2 runs (spin-polarised): 48 s (3 atoms, 2,250 k-points) and 59 s (6 atoms, 225 k-points, cell with vacuum) on 16 vCPUs (AMD EPYC).", "Together these used 50 vCPU-minutes."]}}